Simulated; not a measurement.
{"material": "amorphous B₆₉Si₂₃Ca₈ oxide", "nominal_atomic_percent": {"B": 26.8, "Ca": 3.11, "O": 61.17, "Si": 8.93}, "how_its_cells_were_made": "The learned potential PET-MAD-S 1.6 cooled 6 melts of about 100 atoms (starting temperature 3800 to 4200 K) at 100 to 110 K/ps, with its pressure corrected to DFT's, to 45% of their starting temperature, and then to 300 K in a few ps. VASP, in r²SCAN+rVV10 without spin, then relaxed each glass's atoms and volume at 0 K. Springs kept the hot anions from pairing. So fast a quench leaves more disorder than a real glass has, and the composition may really crystallise or unmix.", "caution": "Some of these results are doubtful; see the notes after them.", "cell": "Number 1 of 6. One cell's values scatter about the glass's.", "atoms_in_the_cell": {"B": 26, "Ca": 3, "O": 60, "Si": 9}, "structure": {"method": "A learned potential's quench, last relaxed in r²SCAN+rVV10 by our DFT code.", "cubic_cell_side_angstrom": 10.602, "positions_angstrom": {"B": [[9.23, 7.37, 0.0], [2.56, 8.58, 8.33], [5.04, 0.46, 7.65], [1.86, 2.4, 4.8], [7.32, 3.24, 2.85], [6.35, 7.08, 4.51], [0.73, 9.7, 7.29], [4.96, 2.14, 1.0], [5.97, 4.75, 4.0], [10.07, 7.54, 6.62], [9.89, 6.93, 2.21], [5.66, 3.94, 6.22], [8.05, 7.37, 8.24], [3.95, 1.56, 5.62], [5.88, 4.39, 8.61], [7.76, 10.0, 0.46], [10.15, 9.5, 0.82], [6.2, 0.92, 9.92], [10.32, 8.29, 4.12], [6.02, 2.09, 4.41], [4.01, 8.36, 1.72], [3.03, 1.15, 2.06], [9.55, 4.12, 3.31], [0.96, 5.08, 2.25], [3.71, 7.35, 10.16], [9.92, 3.4, 9.68]], "Ca": [[9.11, 4.55, 6.62], [6.59, 5.93, 0.88], [10.38, 1.72, 1.99]], "O": [[4.27, 1.06, 1.52], [6.8, 7.9, 8.01], [4.54, 1.38, 6.83], [2.53, 0.21, 2.91], [6.55, 5.0, 9.56], [9.05, 10.31, 0.84], [6.43, 5.81, 4.87], [0.95, 8.91, 3.93], [2.6, 1.6, 5.61], [2.24, 4.87, 1.82], [8.38, 7.24, 9.58], [3.22, 8.46, 9.55], [8.68, 3.11, 2.76], [10.2, 8.34, 0.11], [7.22, 0.01, 10.0], [4.62, 1.79, 4.46], [3.51, 6.07, 9.8], [10.55, 8.6, 7.45], [6.51, 2.17, 3.05], [7.67, 9.72, 6.26], [9.57, 8.02, 2.94], [2.71, 6.0, 5.34], [7.09, 9.02, 1.16], [4.42, 3.41, 1.11], [2.19, 2.19, 1.69], [0.51, 6.36, 2.36], [6.62, 7.4, 3.17], [6.24, 3.56, 4.97], [2.23, 4.99, 7.76], [2.65, 7.57, 7.42], [9.77, 7.95, 5.26], [0.13, 4.04, 2.51], [7.13, 9.97, 3.61], [4.56, 3.97, 8.72], [1.9, 9.73, 8.05], [0.63, 1.93, 4.42], [2.36, 3.74, 10.09], [9.04, 6.57, 1.13], [0.62, 10.01, 1.51], [5.19, 9.75, 7.25], [0.38, 6.38, 6.57], [9.57, 2.41, 6.43], [2.67, 8.38, 1.9], [6.77, 4.52, 2.8], [8.82, 6.96, 7.21], [4.52, 7.55, 0.71], [6.09, 1.88, 0.29], [4.32, 4.15, 6.16], [6.45, 4.1, 7.31], [2.31, 3.63, 4.4], [4.57, 4.9, 3.69], [10.09, 2.51, 10.57], [0.42, 0.16, 6.51], [5.32, 0.91, 8.91], [9.33, 4.86, 4.33], [9.25, 0.43, 4.58], [9.74, 4.32, 8.85], [5.93, 8.03, 5.4], [6.8, 1.31, 5.29], [4.83, 9.09, 2.51]], "Si": [[1.96, 6.26, 6.77], [6.44, 8.93, 2.65], [7.72, 0.07, 4.95], [3.48, 4.67, 4.85], [1.71, 9.46, 2.62], [2.8, 3.59, 1.03], [6.4, 8.83, 6.74], [10.24, 1.26, 5.63], [3.17, 4.69, 9.03]]}}, "density": {"method": "The volume that VASP's r²SCAN+rVV10 gave after the learned potential's quench.", "known_error": "It was 4% from the measured density (root mean square) in 45 oxide glasses and dense films.", "g_per_cm3": 2.25}, "thermal_conductivity": {"method": "Calculated by the harmonic theory of Allen and Feldman, in r²SCAN+rVV10 without spin, by our plane-wave PAW DFT code. That relaxed the cell's atoms again at its volume, to 0.003 eV/Å, and found its force constants by perturbation theory, at 500 eV and Γ. They were interpolated to 4×4×4 wavevectors, with the long-ranged forces of the Born charges. A mode's diffusivity sums its couplings to the others by the heat flux, and we gave that sum's delta function a Gaussian's standard deviation of 1.9 meV, which is four spacings of the lower half of the modes. The modes have Bose–Einstein statistics, and the structure is frozen at every temperature. Anharmonicity, the long free paths of sound waves, any electrons' heat and a film's interfaces are left out.", "known_error": "It usually reads low, and it failed its check on films. For about 55 bulk oxide glasses at room temperature, it gave a median 0.8 of the measured value, and 0.65 to 1.1 for eight in ten. About a quarter of those were measured as diffusivities, which we multiplied by our own heat capacities. For 19 oxide and nitride films the median was 0.8 too, but that range was 0.5 to 1.6, and it predicted the changes between one laboratory's films no better than assuming none. In–Zn and In–Ga–Zn oxides read 0.45 to 0.75, and no oxide of Hf or Zr could be checked. Other temperatures are nearly unchecked, and the cold values can be much lower still, as Si₃N₄'s was at 100 K.", "at_300_k_w_per_m_k": 0.675, "along_x_y_and_z_at_300_k_w_per_m_k": [0.685, 0.642, 0.698], "by_temperature_w_per_m_k": {"100 K": 0.331, "150 K": 0.449, "200 K": 0.54, "250 K": 0.614, "300 K": 0.675, "400 K": 0.77, "500 K": 0.838, "600 K": 0.886}}, "dielectric_response": {"method": "Perturbation theory in r²SCAN+rVV10 by our DFT code, on a shifted 2×2×2 mesh, with the ions' part from the harmonic modes at Γ. One soft mode can dominate that part in a cell.", "known_error": "These weren't themselves checked against measurements. In 356 oxide cells both constants were a median 2% above those of a method in VASP, whose static constant erred by about 25% against measured oxides. That one was 1.6 to 1.8 times too high for five of nine films with much La or Zr, and only 0.4 to 0.6 of the four highest measured constants, those of Nb₂O₅, SrTa₂O₆, LaLuO₃ and a bismuth borate.", "electronic_dielectric_constant": 2.34, "static_dielectric_constant": 4.89, "mean_born_charges_e": {"B": 2.25, "Ca": 2.49, "O": -1.59, "Si": 3.24}}, "notes_on_the_results": {"caution": ["In this cell, as last relaxed in r²SCAN+rVV10 by our DFT code, boron has only two neighbours within 2 Å at 1 of 26 sites. The learned potential's fast quench often leaves such atoms, which a real glass needn't have. In r²SCAN+rVV10, cells with them typically have a harmonic mode at 1,800 to 2,100 cm⁻¹, which cells without them lack."]}, "run_times": ["r²SCAN+rVV10 relaxation, perturbation theory with a field and Allen–Feldman sums in our DFT code (98 atoms): 371 s on 16 vCPUs (AMD EPYC)."]}